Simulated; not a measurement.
{"formula": "CeY4N5", "space_group": "I4/m", "property": "band gap", "method": {"name": "HSE06, without phonons or spin–orbit coupling", "program": "dft", "known_error": "In our tests HSE06 closed several narrow gaps, of up to 0.3 eV, and an optical one of 0.75 eV. A zero can also be false where the real crystal has a lower symmetry."}, "notes": ["The calculation keeps the crystal's symmetry, so it could miss a gap that needs orbitals or charges to order, or atoms to pair.", "The remaining notes are on the crystal's structure and ground state.", "r²SCAN leaves the 4f electron of trivalent Ce at the Fermi level, which can make an insulator a metal. A partly filled 4f shell has several states in r²SCAN, and a calculation can end in one that is up to 0.1 eV per atom above the lowest."], "caution": "Some of these results are doubtful; see the notes after them.", "values": {"band_gap_eV": 0.0}, "structure": {"cell": {"a": 7.793, "c": 4.927}, "sites": [["Ce", "2a", 0, 0, 0], ["Y", "8h", 0.1982, 0.4, 0], ["N", "2b", 0, 0, 0.5], ["N", "8h", 0.0988, 0.6996, 0]], "relaxed_in": "r²SCAN", "starting_structure": "a calculated one from the Alexandria database"}, "ground_state": {"method": "r²SCAN", "program": "dft", "energy_above_hull_meV_per_atom": 9, "band_gap_eV": 0.0, "magnetic_order": "ferromagnetic", "kind_of_order_is_decided_in_this_method": false}, "notes_on_the_results": {"notes": ["HSE06 loses the moments that r²SCAN has, so its result is for a state without any.", "The remaining notes are on the crystal's structure and ground state.", "The magnetic order is undecided, since the lowest states are too close to rank with confidence. DFT often gives a metal weak moments that the real one lacks, so this one's may not be real."]}, "run_times": {"this_property": ["HSE06 single point with band energies (10 atoms, 6×6×6 k-mesh, bands at 5 k-points, spin-polarised): 7.3 min on 16 vCPUs (Intel Xeon).", "PBEsol+U single point (10 atoms, 3×3×3 k-mesh, spin-polarised): 7 s on 4 vCPUs (Intel Xeon).", "HSE06 single point (10 atoms, 6×6×6 k-mesh, spin-polarised): 2.5 min on 16 vCPUs (Intel Xeon).", "Together these used 2.6 vCPU-hours."]}}